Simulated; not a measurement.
{"material": "amorphous W₄₅Al₂₅Hf₁₅Si₁₅", "nominal_atomic_percent": {"Al": 25.0, "Hf": 15.0, "Si": 15.0, "W": 45.0}, "how_its_cells_were_made": "The learned potential PET-MAD-S 1.6 cooled 6 melts of about 100 atoms (starting temperature 3100 to 3400 K) at 34 to 37 K/ps, with its pressure corrected to DFT's, to 45% of their starting temperature, and then to 300 K in a few ps. VASP, in r²SCAN at one k-point, without spin, then relaxed each glass's atoms and volume at 0 K. So fast a quench leaves more disorder than a real glass has, and the composition may really crystallise or unmix.", "cell": "Number 2 of 6. One cell's values scatter about the glass's.", "atoms_in_the_cell": {"Al": 26, "Hf": 15, "Si": 15, "W": 46}, "structure": {"method": "A learned potential's quench, relaxed in r²SCAN by VASP.", "cubic_cell_side_angstrom": 11.851, "positions_angstrom": {"Al": [[5.49, 11.37, 11.11], [6.09, 7.91, 10.91], [11.46, 5.03, 9.04], [3.22, 5.81, 8.25], [10.84, 2.62, 8.14], [4.34, 11.49, 4.43], [6.34, 9.06, 8.55], [0.64, 6.02, 3.78], [0.83, 9.48, 9.61], [9.86, 0.21, 7.47], [5.41, 7.33, 4.39], [4.38, 9.09, 0.46], [3.88, 2.27, 2.59], [3.15, 4.4, 1.44], [9.51, 1.34, 9.99], [11.3, 3.18, 11.03], [6.33, 0.38, 6.27], [0.73, 6.04, 6.77], [1.92, 10.79, 5.71], [10.36, 6.5, 5.53], [1.35, 6.91, 9.92], [8.14, 0.05, 11.68], [0.26, 10.67, 0.07], [6.03, 1.99, 4.05], [1.93, 0.88, 4.01], [2.05, 8.47, 7.28]], "Hf": [[3.74, 6.47, 11.43], [10.14, 6.91, 2.53], [3.2, 11.48, 1.55], [3.94, 1.93, 11.62], [6.61, 2.23, 10.34], [2.07, 3.91, 10.25], [10.77, 7.78, 8.18], [10.06, 10.53, 9.92], [1.83, 3.62, 4.33], [0.81, 5.73, 0.7], [8.79, 4.6, 6.84], [3.12, 7.24, 2.59], [6.16, 5.64, 8.73], [9.0, 1.82, 5.34], [5.07, 4.76, 3.73]], "Si": [[0.53, 8.07, 2.01], [0.33, 11.84, 2.34], [3.8, 3.95, 6.08], [4.95, 4.26, 10.71], [10.75, 9.53, 3.18], [8.28, 7.54, 0.66], [8.82, 9.65, 7.74], [8.79, 6.16, 9.02], [5.29, 9.36, 3.02], [2.46, 1.61, 8.94], [7.54, 3.99, 4.46], [11.45, 3.45, 5.84], [1.38, 1.19, 11.5], [8.62, 11.04, 5.11], [6.15, 5.61, 6.11]], "W": [[9.98, 4.38, 4.11], [6.03, 7.06, 1.78], [8.46, 2.38, 2.59], [4.75, 7.66, 7.07], [7.87, 7.37, 6.96], [7.17, 5.45, 11.33], [4.85, 0.48, 8.73], [1.92, 8.64, 0.06], [9.62, 8.86, 5.43], [6.88, 9.89, 1.05], [8.08, 8.95, 3.19], [9.39, 11.72, 2.71], [8.49, 8.28, 10.01], [0.64, 1.2, 6.48], [10.62, 1.04, 0.69], [11.07, 8.09, 11.43], [1.66, 9.91, 3.25], [1.26, 2.45, 1.72], [8.7, 3.0, 0.18], [8.05, 5.16, 2.03], [10.72, 3.93, 1.7], [5.9, 3.74, 1.17], [3.49, 8.94, 4.87], [9.52, 9.78, 0.92], [7.86, 6.51, 4.42], [8.95, 3.86, 9.61], [7.4, 11.51, 8.91], [4.44, 10.39, 6.91], [11.7, 10.25, 7.29], [0.49, 8.37, 5.09], [1.68, 3.69, 7.38], [11.26, 2.0, 3.6], [11.25, 11.31, 4.82], [2.79, 11.03, 10.69], [6.59, 9.45, 5.53], [0.25, 0.48, 9.44], [6.27, 1.17, 1.37], [9.91, 5.65, 11.54], [7.9, 2.02, 7.93], [6.07, 3.12, 6.49], [3.7, 8.63, 9.39], [3.0, 6.33, 5.48], [4.34, 3.21, 8.5], [3.36, 1.39, 6.36], [6.84, 11.45, 3.41], [2.32, 11.13, 8.16]]}}, "density": {"method": "The volume that VASP's r²SCAN gave after the learned potential's quench.", "known_error": "Against 31 measured amorphous metals it was 3% high on average, and its root-mean-square error in a change was 9%.", "g_per_cm3": 12.2}, "resistivity": {"method": "Calculated by the Kubo–Greenwood formula, in r²SCAN without spin, by our plane-wave PAW DFT code, at 500 eV on a shifted 3×3×3 mesh. The formula's delta function is broadened to a half-width of 0.1 eV at 1/e of its height. The conductivity is averaged over the axes. The structure is VASP's relaxed one, with no thermal motion, so the temperature enters only by the Fermi function. Spin–orbit coupling, localisation beyond the cell, and a real sample's impurities, voids and surfaces are left out.", "known_error": "It narrowly missed our bar on 93 measured amorphous metals with under 40% of Mn, Fe and Co. It was about 10% low on average, and the root-mean-square error of the logarithm was 26% (32% among films), against 53% for one constant. By a split made afterwards, the 71 that are based on transition metals give 21% against 28%, with 83% of clearly different pairs in the right order, where our bar is 85%. All ten that measure over 300 µΩ cm came out at 0.4 to 0.7 of that. Only one of the 93 held nitrogen, and none was a boride or phosphide of an early transition metal.", "at_300_k_microohm_cm": 186.0, "at_other_broadenings_microohm_cm": {"0.05 eV": 192.0, "0.2 eV": 192.0, "0.4 eV": 188.0}, "notes_on_the_results": {"cautions": ["Among the checked alloys that were calculated at 100 to 200 µΩ cm, one constant did as well as this method (22%), so a small difference from another such alloy may not be real."]}}, "density_of_states": {"method": "Our sums over the same levels, in r²SCAN without spin, by our plane-wave PAW DFT code, each broadened by exp(−x²/s²) with s = 0.15 eV, and counting both spins.", "known_error": "It wasn't checked against measurements. A measured Sommerfeld coefficient is larger than the bare one, by the electrons' coupling to vibrations and spins.", "at_the_fermi_level_per_ev_and_atom": 0.5}, "run_times": ["r²SCAN ground state and Kubo–Greenwood sums in our DFT code (102 atoms): 251 s on 16 vCPUs (AMD EPYC)."]}